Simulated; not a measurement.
{"formula": "Cu3(PF6)F6", "space_group": "Im-3m", "property": "band gap", "method": {"name": "HSE06, without phonons or spin–orbit coupling", "program": "dft", "known_error": "In our tests on 44 magnetic insulators of 3d metals, HSE06 missed the measured gap, mostly an edge of absorption, by 0.7 eV on average, and was usually too wide."}, "notes": ["HSE06 can hold up moments and open a false gap in a compound of more than divalent copper that is really a metal.", "The remaining notes are on the crystal's structure and ground state.", "Without a U, r²SCAN can turn an insulating oxide or halide with moments into a metal.", "r²SCAN can give a metal moments that are too large, or that the real one lacks, and can choose the wrong order."], "caution": "Some of these results are doubtful; see the notes after them.", "values": {"band_gap_eV": 0.65, "gap_type": null, "least_direct_gap_eV": null}, "structure": {"cell": {"a": 7.516}, "sites": [["Cu", "6b", 0, 0.5, 0.5], ["P", "2a", 0, 0, 0], ["F", "12d", 0.25, 0, 0.5], ["F", "12e", 0.214, 0, 0]], "relaxed_in": "r²SCAN", "starting_structure": "a calculated one from the Materials Project"}, "ground_state": {"method": "r²SCAN", "program": "dft", "energy_above_hull_meV_per_atom": 56, "band_gap_eV": 0.0, "magnetic_order": "antiferromagnetic"}, "notes_on_the_results": {"notes": ["Whether the gap is direct is left open, since the calculated cell, of 32 atoms, is nearly 8 copies of a smaller one, whose bands it folds together.", "HSE06's state is the lower of two that were found with the d or f orbitals filled differently, by 5 meV per atom.", "The moments change markedly in HSE06: one on Cu is 0.35 μB and has turned over, against 0.86 μB in r²SCAN.", "The structure was relaxed as a metal's, since r²SCAN leaves it no gap.", "The remaining notes are on the crystal's structure and ground state.", "The ground state's Fermi level lies about 0.1 eV below a gap of about 1.2 eV, with 2 holes between them for every 32 atoms."]}, "run_times": {"this_property": ["HSE06 single point with band energies, 3 runs (32 atoms, 32 k-points, spin-polarised): from 8.8 min (bands at 2 k-points) to 25 min (bands at 9 k-points) on 32 vCPUs (AMD EPYC), summing to 52 min.", "PBEsol+U single point, 2 runs (32 atoms, 2×2×2 k-mesh, spin-polarised): 11 to 38 s each on 4 vCPUs (AMD EPYC).", "PBEsol+U search for the lowest filling of the orbitals (32 atoms, 2×2×2 k-mesh, spin-polarised, light settings): 12 min on 16 vCPUs (AMD EPYC).", "Together these used 31 vCPU-hours."]}}